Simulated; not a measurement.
{"formula": "Sr3Fe2RhO9", "space_group": "P-3m1", "property": "refractive index and optical absorption", "method": {"name": "r²SCAN+U by independent particles, moved to HSE06's gap, without excitons, local fields, phonons or spin–orbit coupling", "program": "dft", "known_error": "We have no test on magnets, and in our tests on 54 other crystals with direct gaps over 1.2 eV, it missed the refractive index measured below the gap by 3% on average."}, "notes": ["The onsets share the error of HSE06's gap. In our tests on 44 magnetic insulators of 3d metals, HSE06 missed the measured gap, mostly an edge of absorption, by 0.7 eV on average, and was usually too wide.", "The remaining notes are on the crystal's structure and ground state.", "r²SCAN+U can choose the wrong magnetic order, or give one to a crystal that really has none."], "caution": "Some of these results are doubtful; see the notes after them.", "structure": {"cell": {"a": 5.558, "c": 6.814}, "sites": [["Sr", "1a", 0, 0, 0], ["Sr", "2d", "1/3", "2/3", 0.3305], ["Fe", "2d", "1/3", "2/3", 0.8491], ["Rh", "1b", 0, 0, 0.5], ["O", "3e", 0.5, 0, 0], ["O", "6i", 0.1639, 0.8361, 0.6618]], "relaxed_in": "r²SCAN+U (U = 2.5 eV on Fe)", "starting_structure": "a calculated one from the Alexandria database"}, "values": {"refractive_index_at_long_wavelengths": 3.15, "electronic_permittivity": 9.95, "refractive_index_at_589_nm": 2.47, "refractive_index_at_589_nm_by_polarisation": {"across c": 2.14, "along c": 3.14}, "birefringence_at_long_wavelengths": 0.007, "birefringence_at_589_nm": 1.001, "abbe_number": null, "onset_of_direct_absorption_at_1_per_μm_eV": 0.87, "onset_above_band_gap_eV": 0.11, "onset_of_direct_absorption_at_10_per_μm_eV": 1.28, "direct_absorption_at_589_nm_per_μm": 43, "efficiency_of_an_ideal_solar_cell_0.5_μm_thick_by_direct_absorption_percent": 23.3}, "ground_state": {"method": "r²SCAN+U", "program": "dft", "energy_above_hull_meV_per_atom": 13, "magnetic_order": "antiferromagnetic"}, "notes_on_the_results": {"notes": ["Every transition is moved up by 0.56 eV, which makes the least direct gap 0.76 eV, as in HSE06. That is also its band gap.", "The transition across r²SCAN+U's least direct gap is weak: its Kane energy 2|p|²/m is 0.02 eV, as a mean over polarisations (0.03 across c and 0.00 along c). That is summed over the 2 transitions within about 0.03 eV of the lowest. The first transition at that point whose mean Kane energy is 1 eV or more lies 2.73 eV higher.", "Up to 8 eV, the mean ε₂, smoothed by 0.1 eV, has peaks of 12 at 2.0 eV, 9.0 at 3.7 eV, 7.5 at 4.4 eV and 4.1 at 7.0 eV.", "Light of 589 nm lies above the direct gap, so the index there is the real part of a complex one, which we haven't tested and which can change fast with the wavelength. The mean index doesn't rise from 656 nm to 486, where it is 3.61 and 1.56, so it has no Abbe number.", "Sunlight (AM1.5G) offers 57.0 mA/cm² above the band gap of 0.76 eV, of which a film 500 nm thick on a mirror, with no reflection at its front, absorbs 52.9. With only the radiative loss of a perfect absorber with that gap, a film's efficiency would be 23.3%. That is as uncertain as the absorption near the edge.", "The shift exceeds the gap that it corrects, so the strength of the absorption near the edge is uncertain. Where that absorption is strong, the index is uncertain too, even at long wavelengths. In a magnet one shift for all transitions is crude, and those within an ion's own shell, which colour many such crystals, are missing.", "HSE06 can hold up moments and open a false gap in a compound of a 4d or 5d metal that is really a metal, as many ruthenates and molybdates are.", "The remaining notes are on the crystal's structure and ground state.", "Against the structure on which the magnetic orders were first compared, the lowest one's relaxation shifts atoms by up to 0.07 Å.", "The crystal has moments on Rh, which has no U, and in our tests on such compounds so narrow a gap in r²SCAN+U was typically a seventh of HSE06's.", "The ground state leaves out spin–orbit coupling, which is strong on Rh, and can change or remove the moments, and with them the order and any gap."]}, "run_times": {"this_property": ["HSE06 single point with band energies, 2 runs (30 atoms, 36 k-points, bands at 5 k-points, spin-polarised): 78 s to 2.2 min each on 16 vCPUs (AMD EPYC).", "HSE06 single point with band energies (30 atoms, 36 k-points, bands at 5 k-points, spin-polarised): 71 s on 32 vCPUs (AMD EPYC).", "PBEsol+U single point, 4 runs (30 atoms, 9 k-points, spin-polarised): 9 to 15 s each on 4 vCPUs (AMD EPYC), summing to 44 s.", "PBEsol+U search for the lowest filling of the orbitals (30 atoms, 9 k-points, spin-polarised, light settings): 43 s on 4 vCPUs (AMD EPYC).", "r²SCAN+U single point with independent-particle optics (30 atoms, 144 k-points, 275 bands, k·p interpolation between the k-points, spin-polarised): 84 s on 16 vCPUs (AMD EPYC).", "r²SCAN+U single point with independent-particle optics (30 atoms, 144 k-points, 1 k-point for the optics, 95 empty bands, spin-polarised): 33 s on 16 vCPUs (AMD EPYC).", "Together these used 2.2 vCPU-hours."]}}